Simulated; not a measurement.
{"step": "RuH(PF2)* → RuH* + PF2*", "face": "Ru(0001)", "about": "Part of a network of reactions for the thermal atomic layer deposition of Ru on itself. The slab was cut from the crystal at rev-vdW-DF2's lattice (a = 2.711, c = 4.276 Å), and is 6.4 Å thick, with its lowest 50% of atoms held. In rev-vdW-DF2's tests of this slab with Cl, CO and an adatom, a finer k-mesh than the energies' moved an energy of adsorption by up to 0.01 eV (0.5%), a wider cell (where the site was the same) by 0.01 eV (0.6%), and more held layers by 0.07 eV (3.3%), where the percentages are of those energies' mean size.", "method": "Plane-wave PAW DFT in our DFT code. rev-vdW-DF2 made the structures and vibrations, from starts that learned potentials proposed, and r²SCAN+rVV10, optB88-vdW and RPBE are single points on those structures. optB88-vdW is close kin to rev-vdW-DF2, so their agreement shows little, and RPBE has no dispersion, so it binds large fragments too weakly. A star marks what is adsorbed. Each fragment is alone in its cell on a clean face, where a film that grows is crowded and rough. Energies are electronic, with no zero-point energy unless they say so. The slab is Ru64, with its lowest 32 atoms held, in a cell of 1.02 nm² by 22.5 Å, with a dipole correction. Its k-mesh is 2×2 shifted for structures and 3×3 shifted for energies, which are extrapolated from a Gaussian smearing of 0.2 eV. Each energy had a search for lower electronic states. rev-vdW-DF2's also tested for a magnet, and the other methods have spin only where it found one. Wavenumbers are with the slab held still, so by the reduced mass the stretch of a bond to one of its atoms is too low, by up to about half where that atom is much the lighter. Reactants and products are each at their lowest found, and apart, from runs that aren't among those timed here. Atoms count as bonded within 1.22 times the sum of their covalent radii plus 0.1 Å, and hollows of different stacking aren't told apart.", "search": "The learned potential PET-MAD began 18 scans and 40 guesses with the bonds half made, and refined the lowest, which it also tried at 24 other places. Another learned potential climbed from 32 copies of the lowest tops. DFT tried 2 of the lowest paths, and a lower one may exist. Moves between sites and conformers are taken to be faster than the step. One calculator jumped between all these structures, which is the likely cause of any warning on its trajectory's energy.", "known_errors": ["Against 15 barriers of small molecules on Ru, Rh, Ir and NiAl, derived from measurements (three are those of functionals that match molecular beams, one of them RPBE), the mean absolute error was 0.41 eV (46% of the mean size) in rev-vdW-DF2, 0.50 (55%) in r²SCAN+rVV10, 0.35 (39%) in optB88-vdW and 0.16 (18%) in RPBE. On average rev-vdW-DF2 put the 7 from the gas 0.56 eV (77%) too low, the 5 splittings on the surface 0.29 eV (31%) too low and the 3 recombinations 0.28 eV (22%) too high. In rev-vdW-DF2, 29 differences between them of over 0.2 eV (0.87 on average) were 58% off, and 86% had the right sign. So rev-vdW-DF2 missed our pass mark (0.2 eV and 25%, with differences under 50% off and 85% right in sign). RPBE met it. Trends between faces are barely tested. No measured case had a halogen, a precursor or a large ligand, or was on Mo or a silicide.", "In all 26 whole reactions that were checked against tabulated enthalpies (of metal halides, carbonyls and RuO₄), all four methods put the way from the gaseous precursor to the film too far uphill, by a mean 1.6 to 1.9 eV a molecule (47% to 57% of the mean size). Their spread doesn't show this error, and how it's shared among the steps is unknown.", "A random 162 steps were searched again on PET-MAD alone, about three times as hard and from another seed. In rev-vdW-DF2 its top was over 0.1 eV lower (about 14% of a typical barrier) in 24, and that much higher in 11. Only 10 of the lower ones were converged saddles that lead to the products, and those were at most 0.5 eV lower.", "As a test of the program alone, VASP made r²SCAN+rVV10 single points on the same structures for 1099 steps of smaller fragments without spin. Its barriers differed from our DFT code's by a mean 0.004 eV (0.6% of their mean size), and by at most 0.03."], "outcome": "The top is a saddle that was converged on DFT's forces, with a negative curvature along its mode. DFT relaxations from its two sides gave the structures before and after it. Those could stop at 0.05 eV/Å, so either may be a shelf and no true minimum. The Ru–P distance is already 3.12 Å in the minimum before this saddle, which is past what counts as a bond. DFT also followed that first stretch, and its top lies 0.01 eV lower in rev-vdW-DF2, though that is no converged saddle.", "top_above_the_reactants_eV": {"rev-vdW-DF2": 0.43, "r²SCAN+rVV10": 0.28, "optB88-vdW": 0.47, "RPBE": 0.49, "range": "0.21 eV, 50% of their mean size (0.19 eV without RPBE)"}, "reaction_energy_eV": {"rev-vdW-DF2": 0.12, "r²SCAN+rVV10": 0.08, "optB88-vdW": 0.14, "RPBE": 0.15, "range": "0.07 eV, 57% of their mean size (0.06 eV without RPBE)", "signs": "agree"}, "rates": {"about": "By transition-state theory, at kT/h over the highest in free energy of the top and the two sides, with no tunnelling, diffusion or count of equivalent paths. Where two fragments meet, a constant is per site, and is to be multiplied by both coverages. The adsorbate's atoms vibrate harmonically on a rigid slab, with imaginary modes and those under 50 cm⁻¹ raised to that, which understates the entropy of what is loosely bound.", "°C": [200, 300, 400], "forward": {"rev-vdW-DF2_zero_point_change_to_the_top_eV": -0.06, "rev-vdW-DF2_prefactor_over_the_top_at_300_°C_per_s": "4.5e+12", "log10_rate_constant_per_s": {"rev-vdW-DF2": [8.6, 9.4, 9.9], "r²SCAN+rVV10": [10.3, 10.7, 11.0], "optB88-vdW": [8.2, 9.0, 9.6], "RPBE": [8.0, 8.9, 9.5], "range": [2.3, 1.8, 1.5], "range_without_RPBE": [2.1, 1.7, 1.4]}}, "backward": {"rev-vdW-DF2_zero_point_change_to_the_top_eV": -0.05, "rev-vdW-DF2_prefactor_over_the_top_at_300_°C_per_s": "6.1e+12", "log10_rate_constant_per_s": {"rev-vdW-DF2": [9.9, 10.5, 10.8], "r²SCAN+rVV10": [11.2, 11.5, 11.7], "optB88-vdW": [9.8, 10.4, 10.8], "RPBE": [9.7, 10.3, 10.7], "range": [1.5, 1.2, 1.0], "range_without_RPBE": [1.4, 1.1, 0.9]}}}, "in_rev-vdW-DF2": {"apart": {"RuH(PF2)*": "Ru to 3 Ru; P to 1 Ru; H to 1 Ru", "RuH*": "Ru to 3 Ru; H to 1 Ru", "PF2*": "P to 3 Ru"}, "along_the_path": {"before": {"eV_against_the_top_on_the_structures_mesh": -0.01, "parting_Ru1–P3_Å": 3.12, "bonded": "Ru to 3 Ru; P to 2 Ru; H to 1 Ru"}, "top": {"eV_against_the_top_on_the_structures_mesh": 0.0, "parting_Ru1–P3_Å": 3.23, "bonded": "Ru to 3 Ru; P to 2 Ru; H to 1 Ru"}, "after": {"eV_against_the_top_on_the_structures_mesh": -0.04, "parting_Ru1–P3_Å": 3.54, "bonded": "Ru to 4 Ru; P to 2 Ru; H to 1 Ru"}}, "at_the_top": {"bonds_to_the_slab_Å": {"Ru1–Ru(s)": [2.31, 2.43, 2.61], "P3–Ru(s)": [2.25, 2.25], "H5–Ru(s)": [1.91]}, "own_bonds_Å": {"F2–P3": 1.62, "P3–F4": 1.61, "Ru1–H5": 1.79}, "bader_charge_e": -0.31, "bader_charges_e": {"Ru1": 0.12, "F2": -0.81, "P3": 1.41, "F4": -0.8, "H5": -0.22}, "work_function_eV": {"clean": 5.3, "with_it": 5.19}, "d_band_centre_of_the_bonded_atoms_when_clean_eV": -1.46, "moment_of_the_cell_μB": 0.52, "largest_move_of_a_slab_atom_Å": 0.18, "wavenumbers_cm-1": "110i 48 93 112 119 159 177 222 229 304 402 719 770 821 1013", "structure_Å": "Ru1 0.00 0.00 1.81; F2 3.09 0.20 2.95; P3 3.06 -1.02 1.88; F4 3.06 -2.15 3.02; H5 -1.74 0.37 1.61; Ru(s) -1.19 -1.16 0.04; Ru(s) 1.66 -1.10 0.12; Ru(s) 0.33 1.45 0.04; Ru(s) 4.40 -1.06 0.07; Ru(s) -2.39 1.27 0.06"}}, "run_times": ["a search for a fragment's poses with the learned potential PET-MAD (69 atoms): 474 s on 16 vCPUs (Intel Xeon).", "a search for a step's saddles with the learned potential PET-MAD (69 atoms): 837 s on 16 vCPUs (AMD EPYC).", "rev-vdW-DF2 search for a saddle and its ends in our DFT code, with the learned potential PET-MAD choosing the steps, 3 runs (69 atoms): 323 to 864 s each on 16 vCPUs (AMD EPYC, Intel Xeon).", "rev-vdW-DF2 relaxation of a slab in our DFT code (64 atoms): 29 s on 16 vCPUs (AMD EPYC).", "rev-vdW-DF2 single point on a slab in our DFT code, with a search for lower electronic states, 3 runs (64 to 69 atoms): 16 to 383 s each on 16 vCPUs (AMD EPYC).", "r²SCAN+rVV10 single point on a slab in our DFT code, with a search for lower electronic states, 2 runs (64 to 69 atoms): 130 to 1,289 s each on 16 vCPUs (AMD EPYC, Intel Xeon).", "optB88-vdW single point on a slab in our DFT code, with a search for lower electronic states, 2 runs (64 to 69 atoms): 32 to 245 s each on 16 vCPUs (AMD EPYC).", "RPBE single point on a slab in our DFT code, with a search for lower electronic states, 2 runs (64 to 69 atoms): 24 to 160 s each on 16 vCPUs (AMD EPYC).", "searches for saddles and their ends with a learned potential, and not DFT (69 atoms): 17 s on one shared H100.", "rev-vdW-DF2 force constants of an adsorbate by finite differences in our DFT code (69 atoms): 574 s on 16 vCPUs (Intel Xeon)."]}